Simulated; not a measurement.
{"formula": "LaCu", "space_group": "Pnma", "property": "surface energy and work function", "of": {"face": "(0 0 1)", "termination": "LaCu, with LaCu at 1.05 Å beneath it as cut"}, "method": {"name": "r²SCAN on a slab", "program": "dft", "known_error": "In our r²SCAN tests, work functions were 0.2 eV too low on average and up to 0.7 (37 faces of 16 crystals), and five elements' mean surface energies within 21% of measurement; compounds' are untested."}, "notes": ["The surface stress is rough: in our test on one face of a metal, it went from 0.8 to 1.9 N/m with the mesh and the thickness.", "The cut breaks 22.6 La–Cu (2.97 to 3.29 Å) and 11.3 La–La (3.79 Å) bonds per nm², for the two new faces together.", "The slab is bare and stoichiometric. A learned potential (PET-OMat) chose its cut and starting positions, from which r²SCAN relaxed it. A reconstruction may have been missed, and no other thickness was tried."], "values": {"surface_energy_J_per_m2": 1.03, "work_function_eV": 2.71, "tensile_surface_stress_averaged_over_directions_N_per_m": 0.7, "outer_atoms_move_out_from_slab_middle_A": {"Cu": -0.24, "La": 0.22}}, "structure": {"cell": {"a": 7.668, "b": 4.617, "c": 5.555}, "sites": [["La", "4c", 0.1748, 0.25, 0.0933], ["Cu", "4c", 0.0319, 0.25, 0.5961]], "relaxed_in": "r²SCAN", "starting_structure": "a calculated one from the Materials Project", "slab": {"atoms": 24, "thickness_A": 16.7, "surface_cell": {"a": 4.62, "b": 7.67, "gamma": 90.0}}}, "ground_state": {"method": "r²SCAN", "program": "dft", "energy_above_hull_meV_per_atom": 0, "magnetic_order": "none"}, "notes_on_the_results": {"notes": ["Another cut of this face gives 1.04 J/m²."]}, "run_times": {"this_property": ["The learned potential PET-OMat, first guess at the structure, which DFT may not use (8 atoms): 10 s on 4 vCPUs (AMD EPYC).", "The learned potential PET-OMat, screening and relaxations of candidate slabs, 4 runs (at most 112 atoms): from 38 s (1 face) to 2.2 min (14 faces) on 16 vCPUs, summing to 4.3 min.", "r²SCAN relaxation in a fixed cell, 4 runs (cell with vacuum): from 45 s (24 atoms, 40 k-points, 6 steps) to 99 s (24 atoms, 40 k-points, 8 steps) on 16 vCPUs (AMD EPYC), summing to 4.6 min.", "r²SCAN single point, 7 runs: from 18 s (8 atoms, 1,080 k-points) to 87 s (24 atoms, 96 k-points, cell with vacuum) on 16 vCPUs (AMD EPYC), summing to 5.9 min.", "Together these used 4.0 vCPU-hours.", "These runs were for 4 cuts of its faces together."]}}